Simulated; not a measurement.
{"series": "AlN with n Gd on cation sites, in a cell of 48 formula units, as a film at +2% strain", "what_changes": "the number n", "about": "These values are gathered from the members' own records, and the series may have further members that aren't given here. A pair of members is compared in the methods that have both. The methods disagree on it if two put it in opposite orders, each by more than any stated margin, and it's otherwise too close to tell if one is within that margin. Signs are counted likewise. A percentage is null where the mean size is within the margin. Agreement between methods doesn't show that they're right.", "quantities": [{"quantity": "the wurtzite phase's gap, in eV", "methods_and_checks": ["DFT, from structures that the learned potential PET-MAD proposed. Each semilocal functional has its own relaxations, and any other method is a single point on those of r²SCAN+rVV10. A film is a bulk cell, strained from its own composition's stress-free wurtzite phase. The gap counts a defect's level. The nearest checks against measurements follow. The HSE06 gap, against AlScN, AlBN, AlYN and ZnMgO films: 12% off on 13 values (mark 10%); the changes are 39% off; 7 of 8 go the right way. This missed our marks."], "members": [{"member": "n = 0 (Al48N48)", "r²SCAN+rVV10": 4.47, "r²SCAN": 4.48, "PBEsol": 3.7, "LDA": 4.0, "HSE06": 5.2, "G₀W₀@r²SCAN": 5.96}, {"member": "n = 4 (Al44Gd4N48)", "r²SCAN+rVV10": 3.93, "r²SCAN": 3.94, "PBEsol": 3.26, "LDA": 3.5, "HSE06": 4.68}, {"member": "n = 8 (Al40Gd8N48)", "r²SCAN+rVV10": 3.58, "r²SCAN": 3.6, "PBEsol": 2.98, "LDA": 3.11, "HSE06": 4.31}, {"member": "n = 16 (Al32Gd16N48)", "r²SCAN+rVV10": 2.77, "r²SCAN": 2.8, "PBEsol": 2.36, "LDA": 2.32, "HSE06": 3.52}], "agreement": {"margin": 0.03, "all methods": {"on_each_member's_sign": {"agree": 4, "disagree": 0}, "on_each_pair's_order": {"agree": 6, "disagree": 0}}, "r²SCAN against r²SCAN+rVV10": {"on_each_member's_sign": {"agree": 4, "disagree": 0}, "on_each_pair's_order": {"agree": 6, "disagree": 0}, "mean_difference": 0.0175, "mean_absolute_difference_as_percent_of_the_mean_size": 0.5, "mean_absolute_difference_in_changes_between_members_as_percent_of_their_mean_size": 1.3}, "PBEsol against r²SCAN+rVV10": {"on_each_member's_sign": {"agree": 4, "disagree": 0}, "on_each_pair's_order": {"agree": 6, "disagree": 0}, "mean_difference": -0.613, "mean_absolute_difference_as_percent_of_the_mean_size": 16.6, "mean_absolute_difference_in_changes_between_members_as_percent_of_their_mean_size": 21.1}, "LDA against r²SCAN+rVV10": {"on_each_member's_sign": {"agree": 4, "disagree": 0}, "on_each_pair's_order": {"agree": 6, "disagree": 0}, "mean_difference": -0.455, "mean_absolute_difference_as_percent_of_the_mean_size": 12.3, "mean_absolute_difference_in_changes_between_members_as_percent_of_their_mean_size": 2.6}, "HSE06 against r²SCAN+rVV10": {"on_each_member's_sign": {"agree": 4, "disagree": 0}, "on_each_pair's_order": {"agree": 6, "disagree": 0}, "mean_difference": 0.74, "mean_absolute_difference_as_percent_of_the_mean_size": 20.1, "mean_absolute_difference_in_changes_between_members_as_percent_of_their_mean_size": 1.5}}}, {"quantity": "the barrier to uniform reversal by the layered hexagonal structure, in meV per formula unit", "methods_and_checks": ["DFT, from structures that the learned potential PET-MAD proposed. Each semilocal functional has its own relaxations, and any other method is a single point on those of r²SCAN+rVV10. A film is a bulk cell, strained from its own composition's stress-free wurtzite phase. A barrier is its top over the starting state, so it leaves out the larger climb from any lower structure on the way. Barriers have no measured values. The nearest checks against measurements follow, for r²SCAN+rVV10. The steepest slope of a uniform reversal's energy against its polarisation, in stress-free cells, against alloy films' coercive fields: 4.0 times as large on 9 values (mark 50%). This missed our marks. In clamped AlScN it's 6 times. Films switch by nuclei and moving walls. That slope's relative changes, against those of coercive fields: the changes are 39% off; 12 of 14 go the right way. This met our marks."], "members": [{"member": "n = 0 (Al48N48)", "r²SCAN+rVV10": 282.4, "r²SCAN": 290.3, "PBEsol": 250.1, "LDA": 252.0, "HSE06": 280.7, "RPA@r²SCAN": 287.3}, {"member": "n = 4 (Al44Gd4N48)", "r²SCAN+rVV10": 288.0, "r²SCAN": 294.7, "PBEsol": 249.6, "LDA": 252.8, "HSE06": 286.2}, {"member": "n = 8 (Al40Gd8N48)", "r²SCAN+rVV10": 311.0, "r²SCAN": 315.3, "PBEsol": 268.0, "LDA": 274.4, "HSE06": 308.8}, {"member": "n = 16 (Al32Gd16N48)", "r²SCAN+rVV10": 279.2, "r²SCAN": 278.4, "PBEsol": 244.0, "LDA": 251.9, "HSE06": 277.3}], "agreement": {"margin": 2.0, "all methods": {"on_each_member's_sign": {"agree": 4, "disagree": 0}, "on_each_pair's_order": {"agree": 3, "disagree": 0, "too_close_to_tell": 3}}, "r²SCAN against r²SCAN+rVV10": {"on_each_member's_sign": {"agree": 4, "disagree": 0}, "on_each_pair's_order": {"agree": 6, "disagree": 0}, "mean_difference": 4.53, "mean_absolute_difference_as_percent_of_the_mean_size": 1.7, "mean_absolute_difference_in_changes_between_members_as_percent_of_their_mean_size": 28.2}, "PBEsol against r²SCAN+rVV10": {"on_each_member's_sign": {"agree": 4, "disagree": 0}, "on_each_pair's_order": {"agree": 5, "disagree": 0, "too_close_to_tell": 1}, "mean_difference": -37.2, "mean_absolute_difference_as_percent_of_the_mean_size": 12.8, "mean_absolute_difference_in_changes_between_members_as_percent_of_their_mean_size": 35.0}, "LDA against r²SCAN+rVV10": {"on_each_member's_sign": {"agree": 4, "disagree": 0}, "on_each_pair's_order": {"agree": 3, "disagree": 0, "too_close_to_tell": 3}, "mean_difference": -32.4, "mean_absolute_difference_as_percent_of_the_mean_size": 11.2, "mean_absolute_difference_in_changes_between_members_as_percent_of_their_mean_size": 32.4}, "HSE06 against r²SCAN+rVV10": {"on_each_member's_sign": {"agree": 4, "disagree": 0}, "on_each_pair's_order": {"agree": 6, "disagree": 0}, "mean_difference": -1.9, "mean_absolute_difference_as_percent_of_the_mean_size": 0.7, "mean_absolute_difference_in_changes_between_members_as_percent_of_their_mean_size": 1.6}}}, {"quantity": "the barrier on the lowest free path found, in meV per formula unit", "methods_and_checks": ["DFT, from structures that the learned potential PET-MAD proposed. Each semilocal functional has its own relaxations, and any other method is a single point on those of r²SCAN+rVV10. A film is a bulk cell, strained from its own composition's stress-free wurtzite phase. A barrier is its top over the starting state, so it leaves out the larger climb from any lower structure on the way. On a free path the rows of atoms needn't reverse in step, so its barrier depends on the cell's size. The main method is r²SCAN+rVV10. The other methods have only the saddle that is highest in the main one. Barriers have no measured values. The nearest checks against measurements follow, for r²SCAN+rVV10. The steepest slope of a uniform reversal's energy against its polarisation, in stress-free cells, against alloy films' coercive fields: 4.0 times as large on 9 values (mark 50%). This missed our marks. In clamped AlScN it's 6 times. Films switch by nuclei and moving walls. That slope's relative changes, against those of coercive fields: the changes are 39% off; 12 of 14 go the right way. This met our marks."], "members": [{"member": "n = 0 (Al48N48)", "r²SCAN+rVV10": 86.8, "r²SCAN": 83.9, "PBEsol": 84.0, "LDA": 87.0, "HSE06": 84.4}, {"member": "n = 4 (Al44Gd4N48)", "r²SCAN+rVV10": 67.3, "r²SCAN": 64.5, "PBEsol": 65.2, "LDA": 67.8, "HSE06": 64.2}, {"member": "n = 8 (Al40Gd8N48)", "r²SCAN+rVV10": 59.6, "r²SCAN": 57.0, "PBEsol": 56.9, "LDA": 59.2, "HSE06": 56.6}, {"member": "n = 16 (Al32Gd16N48)", "r²SCAN+rVV10": 31.2, "r²SCAN": 26.2, "PBEsol": 33.5, "LDA": 36.7, "HSE06": 23.0}], "agreement": {"margin": 2.0, "all methods": {"on_each_member's_sign": {"agree": 4, "disagree": 0}, "on_each_pair's_order": {"agree": 6, "disagree": 0}}, "r²SCAN against r²SCAN+rVV10": {"on_each_member's_sign": {"agree": 4, "disagree": 0}, "on_each_pair's_order": {"agree": 6, "disagree": 0}, "mean_difference": -3.32, "mean_absolute_difference_as_percent_of_the_mean_size": 5.4, "mean_absolute_difference_in_changes_between_members_as_percent_of_their_mean_size": 4.2}, "PBEsol against r²SCAN+rVV10": {"on_each_member's_sign": {"agree": 4, "disagree": 0}, "on_each_pair's_order": {"agree": 6, "disagree": 0}, "mean_difference": -1.32, "mean_absolute_difference_as_percent_of_the_mean_size": 4.0, "mean_absolute_difference_in_changes_between_members_as_percent_of_their_mean_size": 9.1}, "LDA against r²SCAN+rVV10": {"on_each_member's_sign": {"agree": 4, "disagree": 0}, "on_each_pair's_order": {"agree": 6, "disagree": 0}, "mean_difference": 1.45, "mean_absolute_difference_as_percent_of_the_mean_size": 2.7, "mean_absolute_difference_in_changes_between_members_as_percent_of_their_mean_size": 10.3}, "HSE06 against r²SCAN+rVV10": {"on_each_member's_sign": {"agree": 4, "disagree": 0}, "on_each_pair's_order": {"agree": 6, "disagree": 0}, "mean_difference": -4.17, "mean_absolute_difference_as_percent_of_the_mean_size": 6.8, "mean_absolute_difference_in_changes_between_members_as_percent_of_their_mean_size": 10.0}}}, {"quantity": "the polarisation that reverses by the layered hexagonal structure, in μC/cm²", "methods_and_checks": ["DFT, from structures that the learned potential PET-MAD proposed. Each semilocal functional has its own relaxations, and any other method is a single point on those of r²SCAN+rVV10. A film is a bulk cell, strained from its own composition's stress-free wurtzite phase. The nearest checks against measurements follow, for r²SCAN+rVV10. The polarisation, against the remanent one of AlScN, AlBN, AlYN, AlGdN, GaScN and ZnMgO films: 7% off on 15 values (mark 10%); the changes are 37% off; 6 of 6 go the right way. This met our marks."], "members": [{"member": "n = 0 (Al48N48)", "r²SCAN+rVV10": 125.6, "r²SCAN": 125.4, "PBEsol": 124.0, "LDA": 126.0}, {"member": "n = 4 (Al44Gd4N48)", "r²SCAN+rVV10": 117.6, "r²SCAN": 117.6, "PBEsol": 115.9, "LDA": 117.6}, {"member": "n = 8 (Al40Gd8N48)", "r²SCAN+rVV10": 111.5, "r²SCAN": 111.5, "PBEsol": 109.7, "LDA": 111.2}, {"member": "n = 16 (Al32Gd16N48)", "r²SCAN+rVV10": 97.7, "r²SCAN": 97.8, "PBEsol": 95.9, "LDA": 97.2}], "agreement": {"margin": 0.3, "all methods": {"on_each_member's_sign": {"agree": 4, "disagree": 0}, "on_each_pair's_order": {"agree": 6, "disagree": 0}}, "r²SCAN against r²SCAN+rVV10": {"on_each_member's_sign": {"agree": 4, "disagree": 0}, "on_each_pair's_order": {"agree": 6, "disagree": 0}, "mean_difference": -0.025, "mean_absolute_difference_as_percent_of_the_mean_size": 0.1, "mean_absolute_difference_in_changes_between_members_as_percent_of_their_mean_size": 1.0}, "PBEsol against r²SCAN+rVV10": {"on_each_member's_sign": {"agree": 4, "disagree": 0}, "on_each_pair's_order": {"agree": 6, "disagree": 0}, "mean_difference": -1.72, "mean_absolute_difference_as_percent_of_the_mean_size": 1.5, "mean_absolute_difference_in_changes_between_members_as_percent_of_their_mean_size": 0.8}, "LDA against r²SCAN+rVV10": {"on_each_member's_sign": {"agree": 4, "disagree": 0}, "on_each_pair's_order": {"agree": 6, "disagree": 0}, "mean_difference": -0.1, "mean_absolute_difference_as_percent_of_the_mean_size": 0.3, "mean_absolute_difference_in_changes_between_members_as_percent_of_their_mean_size": 3.3}}}]}